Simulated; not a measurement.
{"material": "amorphous SiO₂/largely crystalline HfO₂ with an oxide layer of 75% Al and 25% Ca", "family": "dipole layers between amorphous silica and largely crystalline hafnia", "design": {"dopant": "Ca", "codopant": "Al", "share": 75}, "added_cations_1e14_per_cm2": {"Al": 5.44, "Ca": 1.81}, "method": "Learned potentials made this structure. NEP89 quenched the two films, and PET-MAD relaxed them, and then, with every mass set to 25 u, melted the middle of the stack at 5000 K, held it at 3200 K for 4.5 ps, cooled it to 1400 K in 9 ps and then to 100 K, and relaxed it. r²SCAN at 500 eV (PAW, Γ point, dipole correction) then relaxed it for up to 12 steps, towards 0.12 eV/Å. Atoms tagged 0 stayed where the potentials put them, and those tagged 2 moved as one body. The undoped stacks' and crystalline oxides' values were calculated beforehand in the DFT code, with the same PAW files. A threshold shift is the vacuum step of a blank, which is the same stack with a layer of HfO₂, less this stack's.", "check_against_measurements": "This method missed its check: for six elements, differences between mean shifts were 0.32 V off, where 0.25 was allowed and predicting no change gives 0.44. That supports a large change's direction, and not its size. The other quantities are unchecked. Measured with Al alone, in other stacks: +40 mV for each 10¹⁴/cm² (Suarez-Segovia et al., IEEE Electron Device Letters), and +0.12 V for 0.56 nm of its oxide (Zheng et al., IEEE Transactions on Electron Devices, 2022). No measured shift was compared for Ca.", "limits": "There is no silicon channel, gate metal or fixed charge, and the layer was put at the interface by hand. The potentials have no explicit long-range electrostatics. PET-MAD's energies favour large dipoles more than r²SCAN's do, so it probably exaggerates differences between layers. The slab's free faces can set its gap. The melt's height is fixed by an assumed volume for each oxide, which the added thickness mostly repeats.", "note": "This is one small glass. Its step scatters from glass to glass by 0.6 to 1.2 V, depending on the layer, so only the mean of many is a prediction. A state's shares are as the DFT code divides it among the atoms, and another division would give other shares.", "zero_of_the_shifts": "The blank only adds HfO₂ to HfO₂, which should shift nothing, yet its vacuum step lies 0.26 ± 0.05 V from that of the stack with no layer, for an unknown cause. So the zero of these shifts is unsure by about that much, and those from the blank were mostly more negative than the measured ones. This layer's mean shift is negative from the blank and positive from the stack with no layer, so the calculation doesn't show which way it moves a threshold.", "threshold_shift_of_all_cells_V": {"mean": -0.211, "standard_error": 0.076, "cells": 126, "mean_from_the_stack_with_no_layer": 0.06}, "r2SCAN": {"vacuum_step_hafnia_less_silica_eV": -2.185, "slab_gap_eV": 3.459, "highest_filled_state_shares": {"Si": 0.0, "O": 0.95, "Hf": 0.04, "Al": 0.01, "Ca": 0.0}, "lowest_empty_state_shares": {"Si": 0.0, "O": 0.44, "Hf": 0.56, "Al": 0.0, "Ca": 0.0}, "threshold_shift_V": 0.645, "largest_force_left_eV_per_angstrom": 0.702, "dopants": {"Al": {"effective_coordination_number": 4.3, "oxygen_bond_angstrom": 1.811, "share_of_its_oxygens_on_Si": 0.36, "share_of_its_oxygens_on_Hf": 0.59}, "Ca": {"effective_coordination_number": 5.59, "oxygen_bond_angstrom": 2.456, "share_of_its_oxygens_on_Si": 0.31, "share_of_its_oxygens_on_Hf": 0.77}}, "Si_O_Si_bridges": 42, "oxygens_on_one_Si": 12, "O_O_bonds": 0}, "structure_from_the_learned_potentials": {"cell_angstrom": [10.5, 10.5, 29.0], "elements": "Si O Si O O O O Si Si Si O Si Si O O O O O Si O O O Si Si O O Si O O Si Si O Si O O O O O Si O O Si O O O O O Si Si O O O O Si Si O O O O O O Si Si O O O O Si O Si O O O Hf Hf O Hf Hf O Hf Hf O O O O O O O O O Hf Hf Hf O O O O O O O Hf Hf Hf Hf O O O O Hf O O O Hf O O Hf O O O O O Hf O O O O O Hf O O O O Hf O Hf Hf Hf Hf O O O O O Hf O Al Al Al O O O Al Al O O Ca Al O O Ca O O O", "tags": "1111100100001101100111010101011000010011100001010010110000011100101110112221112112112111112221111212111212121111121222121121221211121111121112211111111111111111111", "positions_angstrom": [[6.377, 7.094, 9.744], [1.331, 2.433, 14.235], [2.398, 3.226, 10.383], [6.354, 4.836, 13.69], [7.22, 0.521, 9.907], [4.228, 0.771, 6.164], [3.615, 0.023, 8.519], [10.38, 6.356, 10.357], [8.544, 1.323, 6.28], [1.654, 8.799, 6.785], [7.317, 7.693, 6.262], [6.32, 3.353, 6.316], [7.387, 3.608, 13.866], [7.875, 3.675, 9.643], [10.498, 6.438, 8.706], [7.045, 6.753, 11.21], [9.443, 7.583, 10.907], [3.289, 8.769, 6.615], [4.272, 9.977, 7.134], [6.248, 8.708, 9.792], [3.729, 2.395, 12.928], [8.57, 7.468, 13.461], [1.027, 1.058, 5.996], [6.341, 3.218, 9.352], [3.034, 5.487, 8.181], [5.927, 2.608, 10.762], [7.544, 6.204, 6.904], [1.291, 6.507, 11.141], [8.376, 9.32, 8.145], [6.468, 9.924, 10.837], [8.838, 3.596, 10.956], [3.107, 3.1, 7.29], [0.102, 6.146, 7.126], [7.594, 2.522, 5.732], [7.888, 10.376, 5.864], [9.706, 4.964, 10.873], [9.104, 5.886, 6.597], [1.35, 9.315, 8.326], [2.307, 3.138, 13.152], [9.678, 10.352, 10.138], [1.53, 3.057, 11.706], [2.081, 4.222, 7.826], [1.308, 1.248, 7.601], [0.946, 4.78, 6.818], [2.177, 1.953, 5.218], [3.527, 2.17, 10.149], [8.712, 1.345, 7.925], [8.19, 7.73, 11.922], [7.343, 9.203, 6.865], [6.665, 4.953, 6.324], [9.78, 2.29, 10.756], [1.139, 9.95, 5.737], [5.287, 0.126, 11.662], [4.136, 5.399, 9.345], [8.544, 0.18, 9.049], [5.803, 9.532, 7.256], [6.145, 2.661, 7.795], [0.892, 7.412, 6.476], [7.179, 6.339, 8.483], [8.142, 3.402, 12.418], [1.422, 3.654, 9.185], [0.079, 0.908, 10.977], [2.012, 0.276, 8.713], [4.918, 3.121, 5.48], [3.303, 4.719, 10.649], [10.025, 1.533, 5.636], [1.502, 0.739, 10.182], [0.615, 0.93, 14.12], [5.394, 4.51, 9.106], [3.613, 2.255, 5.99], [4.756, 6.808, 9.746], [7.528, 9.276, 11.96], [2.046, 9.673, 21.934], [9.052, 8.002, 23.064], [0.312, 5.565, 21.456], [3.729, 6.137, 15.489], [9.058, 2.661, 20.785], [7.35, 0.364, 18.672], [9.061, 4.575, 21.961], [7.37, 5.23, 17.592], [5.498, 7.825, 19.348], [7.302, 6.756, 23.192], [7.476, 1.338, 16.758], [7.309, 1.077, 20.619], [5.55, 1.609, 22.638], [3.803, 6.48, 19.575], [7.231, 8.93, 19.589], [2.05, 7.081, 17.559], [2.064, 9.952, 18.292], [3.918, 9.065, 19.654], [3.793, 0.274, 22.471], [7.294, 0.273, 22.482], [5.549, 8.01, 23.057], [6.046, 3.869, 17.004], [3.829, 3.668, 20.445], [9.666, 0.995, 14.864], [0.332, 8.909, 19.764], [3.804, 9.196, 23.774], [1.53, 4.192, 17.043], [9.052, 1.605, 22.654], [9.068, 8.007, 19.345], [0.299, 0.362, 18.751], [2.133, 7.995, 19.386], [3.812, 5.568, 21.454], [5.157, 0.208, 15.242], [2.051, 1.609, 22.636], [7.094, 6.189, 19.418], [2.041, 7.103, 21.257], [5.149, 6.367, 14.116], [3.85, 1.113, 20.656], [7.178, 6.119, 15.857], [5.575, 10.03, 17.789], [2.074, 2.723, 20.877], [5.562, 4.582, 21.951], [9.127, 9.845, 18.24], [0.291, 0.271, 22.481], [5.542, 7.102, 21.252], [3.802, 6.754, 23.195], [9.025, 1.838, 18.799], [0.298, 9.191, 23.782], [2.245, 1.995, 18.923], [5.668, 2.06, 16.306], [7.291, 9.194, 23.782], [0.299, 0.553, 12.541], [2.061, 4.579, 21.952], [0.302, 6.751, 23.201], [7.319, 3.657, 20.355], [7.317, 5.566, 21.454], [0.31, 3.653, 20.419], [8.928, 6.987, 17.633], [0.51, 1.592, 17.032], [5.551, 9.674, 21.922], [3.848, 0.434, 18.734], [9.172, 4.304, 17.502], [0.319, 5.696, 17.446], [9.199, 2.382, 16.479], [5.561, 2.671, 20.797], [2.048, 8.005, 23.062], [0.294, 6.288, 19.443], [3.74, 6.823, 12.772], [0.316, 1.115, 20.638], [9.055, 7.098, 21.256], [9.046, 9.669, 21.936], [8.513, 7.453, 15.497], [5.54, 1.799, 18.784], [3.363, 0.009, 15.497], [1.992, 2.538, 17.259], [2.654, 5.805, 11.917], [2.311, 4.757, 13.345], [8.547, 3.62, 15.025], [7.536, 9.118, 15.963], [5.649, 9.034, 16.142], [4.616, 1.766, 11.488], [6.467, 2.319, 14.397], [5.332, 7.41, 17.385], [7.243, 0.037, 14.11], [3.659, 7.244, 16.816], [3.664, 8.904, 16.164], [1.81, 10.463, 14.68], [1.813, 6.726, 14.479], [5.752, 8.125, 14.543], [3.465, 1.532, 16.654], [10.455, 6.622, 15.654]]}, "structure_after_r2SCAN": {"cell_angstrom": [10.5, 10.5, 29.0], "elements": "Si O Si O O O O Si Si Si O Si Si O O O O O Si O O O Si Si O O Si O O Si Si O Si O O O O O Si O O Si O O O O O Si Si O O O O Si Si O O O O O O Si Si O O O O Si O Si O O O Hf Hf O Hf Hf O Hf Hf O O O O O O O O O Hf Hf Hf O O O O O O O Hf Hf Hf Hf O O O O Hf O O O Hf O O Hf O O O O O Hf O O O O O Hf O O O O Hf O Hf Hf Hf Hf O O O O O Hf O Al Al Al O O O Al Al O O Ca Al O O Ca O O O", "tags": "1111100100001101100111010101011000010011100001010010110000011100101110112221112112112111112221111212111212121111121222121121221211121111121112211111111111111111111", "positions_angstrom": [[6.352, 7.106, 9.71], [1.41, 2.334, 14.225], [2.411, 3.274, 10.399], [6.319, 4.807, 13.402], [7.196, 0.539, 9.852], [4.228, 0.771, 6.164], [3.615, 0.023, 8.519], [10.376, 6.377, 10.328], [8.544, 1.323, 6.28], [1.654, 8.799, 6.785], [7.317, 7.693, 6.262], [6.32, 3.353, 6.316], [7.354, 3.594, 13.606], [7.887, 3.686, 9.536], [10.498, 6.438, 8.706], [7.031, 6.794, 11.178], [9.422, 7.636, 10.739], [3.289, 8.769, 6.615], [4.272, 9.977, 7.134], [6.206, 8.719, 9.731], [3.755, 2.368, 12.922], [8.692, 7.589, 13.269], [1.027, 1.058, 5.996], [6.338, 3.235, 9.333], [3.034, 5.487, 8.181], [5.953, 2.607, 10.739], [7.544, 6.204, 6.904], [1.254, 6.522, 11.149], [8.376, 9.32, 8.145], [6.427, 9.942, 10.757], [8.884, 3.598, 10.813], [3.107, 3.1, 7.29], [0.102, 6.146, 7.126], [7.594, 2.522, 5.732], [7.888, 10.376, 5.864], [9.697, 4.992, 10.833], [9.104, 5.886, 6.597], [1.35, 9.315, 8.326], [2.345, 3.126, 13.147], [9.674, 10.361, 10.138], [1.541, 3.055, 11.718], [2.081, 4.222, 7.826], [1.308, 1.248, 7.601], [0.946, 4.78, 6.818], [2.177, 1.953, 5.218], [3.535, 2.218, 10.154], [8.712, 1.345, 7.925], [8.203, 7.802, 11.772], [7.343, 9.203, 6.865], [6.665, 4.953, 6.324], [9.861, 2.318, 10.612], [1.139, 9.95, 5.737], [5.265, 0.13, 11.613], [4.109, 5.411, 9.375], [8.544, 0.18, 9.049], [5.803, 9.532, 7.256], [6.145, 2.661, 7.795], [0.892, 7.412, 6.476], [7.179, 6.339, 8.483], [8.165, 3.33, 12.23], [1.432, 3.662, 9.19], [0.109, 0.923, 10.922], [2.012, 0.276, 8.713], [4.918, 3.121, 5.48], [3.266, 4.774, 10.692], [10.025, 1.533, 5.636], [1.538, 0.724, 10.179], [0.669, 0.853, 14.045], [5.364, 4.514, 9.131], [3.613, 2.255, 5.99], [4.74, 6.819, 9.748], [7.533, 9.326, 11.839], [2.143, 9.754, 21.538], [9.149, 8.083, 22.668], [0.41, 5.646, 21.06], [3.988, 6.068, 15.431], [9.153, 2.754, 20.407], [7.461, 0.393, 18.306], [9.158, 4.657, 21.565], [7.433, 5.373, 17.226], [5.674, 8.048, 19.001], [7.4, 6.838, 22.796], [7.486, 1.394, 16.445], [7.364, 1.174, 20.233], [5.647, 1.691, 22.242], [3.931, 6.6, 18.9], [7.426, 9.033, 19.35], [2.098, 7.126, 17.186], [2.141, 10.018, 17.898], [3.94, 9.132, 19.405], [3.89, 0.355, 22.075], [7.391, 0.355, 22.086], [5.646, 8.091, 22.661], [6.128, 3.97, 16.713], [3.925, 3.788, 20.032], [9.699, 0.932, 14.736], [0.431, 9.022, 19.446], [3.902, 9.277, 23.378], [1.637, 4.247, 16.783], [9.15, 1.687, 22.258], [9.193, 8.078, 18.988], [0.386, 0.445, 18.396], [2.173, 8.106, 18.972], [3.91, 5.65, 21.058], [5.218, 0.17, 15.171], [2.148, 1.691, 22.24], [7.247, 6.312, 19.096], [2.138, 7.184, 20.861], [5.218, 6.389, 13.929], [3.955, 1.237, 20.289], [7.371, 6.152, 15.44], [5.669, 9.906, 17.694], [2.165, 2.811, 20.491], [5.66, 4.663, 21.555], [9.245, 9.914, 17.876], [0.389, 0.353, 22.085], [5.64, 7.183, 20.856], [3.899, 6.836, 22.799], [9.094, 1.903, 18.447], [0.395, 9.273, 23.386], [2.321, 2.043, 18.58], [5.672, 2.173, 16.035], [7.389, 9.276, 23.386], [0.35, 0.538, 12.471], [2.159, 4.661, 21.556], [0.4, 6.832, 22.805], [7.404, 3.738, 19.969], [7.414, 5.647, 21.058], [0.406, 3.745, 20.031], [9.032, 7.044, 17.302], [0.572, 1.672, 16.742], [5.648, 9.756, 21.526], [3.923, 0.469, 18.43], [9.228, 4.389, 17.176], [0.404, 5.747, 17.067], [9.22, 2.428, 16.228], [5.658, 2.752, 20.4], [2.146, 8.086, 22.666], [0.396, 6.388, 19.081], [3.634, 6.917, 12.802], [0.402, 1.225, 20.268], [9.152, 7.18, 20.86], [9.143, 9.75, 21.54], [8.663, 7.563, 15.242], [5.586, 1.83, 18.351], [3.437, -0.087, 15.386], [2.059, 2.584, 16.901], [2.557, 5.821, 12.021], [2.365, 4.717, 13.388], [8.504, 3.615, 14.768], [7.594, 9.157, 15.799], [5.731, 8.952, 15.913], [4.632, 1.783, 11.469], [6.43, 2.314, 14.126], [5.674, 7.371, 17.114], [7.216, 0.029, 13.936], [3.909, 6.934, 16.925], [3.804, 8.768, 16.046], [1.848, 10.3, 14.576], [2.165, 7.49, 14.642], [5.851, 8.162, 14.274], [3.506, 1.55, 16.354], [10.62, 6.771, 15.338]]}, "run_times": ["melt and quench of 2 cells with the learned potential PET-MAD, 64 runs (163 atoms): 1,989 to 5,285 s each on 4 vCPUs (AMD EPYC, Intel Xeon).", "r²SCAN relaxation, 127 runs (163 atoms): 100 to 832 s each on 16 vCPUs (AMD EPYC, Intel Xeon).", "HSE06 single point, 4 runs (163 atoms): 403 to 799 s each on 16 vCPUs (AMD EPYC, Intel Xeon)."]}